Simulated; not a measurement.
{"film": "amorphous In–Ga oxide (In:Ga = 1:2)", "defect": "an oxygen vacancy", "series": "Oxygen vacancies in amorphous In–Ga oxide (In:Ga = 1:2), from site to site", "method": "Plane-wave PAW DFT in our DFT code, at the one k-point (¼, ¼, ¼) and at the film's own fixed lattice. r²SCAN found the structures, with the middle of a smooth cutoff at 330 eV in the searches and then at 540 eV. HSE06, DD-PBE0 and HISS are single points at those structures, at 510 eV. DD-PBE0 has 1/ε∞ = 0.284 of exact exchange, by the film's calculated ε∞, and HISS is a double range-separated hybrid. An even number of electrons was relaxed without spin, and then tested for a lower magnetic state in r²SCAN, but in the hybrids only at saddles with a narrow gap. \"HSE06, relaxed\" is no single point, but has each structure converged again in HSE06. At each charge DFT relaxed starting structures about the site, and for a full shell that stayed there a learned potential proposed more. The lowest form at the site was taken, which needn't be the lowest in the cell. Where hops were searched, it then settled, step by step, into any lower minimum that it reaches with its electrons kept, either over less than 0.2 eV or, if that minimum is no hop away, by a way no higher than its lowest hop. Values are for the settled form unless they say otherwise. A vacancy lies at that O site of the perfect film which is left over when all O are matched to those by the least movement, so it can move while trapped electrons stay on some of the same metals. An ionised one often settles at another site, and its main level then includes that move. Annealing, which wasn't done, would let an ionised one find lower sites and the glass close up further about it, and so raise its levels. A formation energy has the Fermi level at the conduction edge, counts O from ½O₂ and H from ½H₂ at rest, and has Kumagai and Oba's correction for a charge's images. A level (q/q′) is the Fermi level at which those charges tie. Levels are counted from the same method's conduction edge in the perfect cell, with its atoms at rest, so a negative one is in the gap and a positive one in the band. That edge is at Γ, from a 2×2×2 mesh. Electrons that spread over more than a quarter of the atoms are the band's, and give no value. Atoms' shares and charges, lengths and harmonic wavenumbers are r²SCAN's. A free energy adds the ideal gas and three modes for each atom that comes or goes, and no other change in the film's vibrations or edges. To see whether the glass itself had relaxed, each full shell's form was undone, with any missing O put back in the best of up to 25 holes. A form one hop away wasn't, and may include such a gain. It's the end of one of the lowest few hops, and others may end lower. In, Ga and Zn count as bonded to O within 2.65, 2.35 and 2.5 Å, and to H within 2.45, 2.2 and 2.25. A bond to O is broken or made if it passes that by 0.15 Å on both sides. Coordinates are in Å from the O, the vacant site, the H or the middle of two H.", "film's_making": "The film is modelled by 8 cubic, periodic and stoichiometric cells of 180 atoms, with no surface and no hydrogen of their own. A learned potential cooled each from a melt, at 10 K/ps from 1,900 to 700 K, at no pressure. r²SCAN relaxed the cells to zero pressure, though a cube keeps a shear stress of about 1 GPa, and aged them: it put a vacancy (neutral, and +2) or a proton at each O, or a hydride beside each metal atom, relaxed, undid that and relaxed again, and kept any form that was over 0.04 eV lower with no O–O or metal–metal bond. A wider search can still find lower ones. A sputtered or ALD film isn't made so, and its structure may differ.", "known_errors": "At 34 sites r²SCAN's search was repeated with twice the effort and another seed. Of their 60 forms, 49 kept their energy within 0.05 eV. Seven came out lower, by up to 0.4 eV (about 30% of r²SCAN's gap), and four higher, by up to 0.75. Forms in five compositions were relaxed again in cells eight times as large, in r²SCAN at the lower cutoff and with no new search. Some bare vacancies then gave their electrons to the band, and fell by 0.4 to 1.5 eV (30% of r²SCAN's gap or more), so the small cell can hold forms that a film wouldn't. They were all three neutral ones whose filled level lay within 0.3 eV of the conduction edge, three of 13 from there to 0.7, and seven of nine at +1 within 0.6, but none of 13 deeper forms. With electrons kept at the defect, 39 levels moved by 0.05 eV (root mean square; 4% of that gap), and 81 formation energies by 0.06, but 20 others, in which more than five atoms move over 0.5 Å, by 0.18 (15%). At the same structures, 16 r²SCAN levels differed in VASP by 0.04 eV, and 40 formation energies by 0.07 (root mean squares; 3 and 5% of the gap). From each method's conduction edge, 29 levels lay on average 0.57 eV higher in r²SCAN than in the RPA with G₀W₀'s edge, and 0.40 higher in HSE06 (19 and 14% of G₀W₀'s gap). DD-PBE0's and HISS's differed from the RPA's by 2 and 5% of it (root mean squares), though their gaps are 17% wider. Where the ionised vacancy barely stays at its site, how far it settles depends on the search. ", "lab_check": "We found no measured thermodynamic level or formation energy of this defect in an amorphous film, so those and their trends with composition are unchecked. In crystalline ZnO, each method makes the vacancy deep, with no stable +1 charge, as is observed. Its filled level's depth there was 32% (1.0 eV) less than its absorption peak's energy in HSE06, which misses our bar of 0.8 eV, and 9 to 11% less in DD-PBE0 and HISS. With no bar set, 53 neutral vacancies' filled levels in amorphous InGaZnO₄ were compared with the mean optical depths of states in two sorts of transistor, which were put down to vacancies only by comparison with DFT. On average HSE06's were 17 and 31% too shallow, DD-PBE0's 36 and 13% too deep, and HISS's within 15%. HSE06's gap of amorphous InGaZnO₄ is 21% under measured ones, and DD-PBE0's and HISS's are 8 to 9% over.", "cell": {"atoms": "In24 Ga48 O108", "side_Å": 13.18, "film's_density_g/cm³": 5.82}, "site": "cell 8, site 95 (In2Ga), an O that was chosen at random, apart from its cell's others", "that_O_in_the_perfect_film": {"its_metals_(and_how_many_O_each_has)": "Ga at 1.82 Å (5 O), In at 2.10 Å (5 O), In at 2.21 Å (5 O)", "Bader_charge_e": -1.3, "electron's_potential_energy_over_the_mean_at_O_eV": 0.07, "atoms_within_3.5_Å_xyz": "O 0.00 0.00 0.00; Ga -0.27 0.77 -1.63; In -1.78 -0.38 1.05; In 1.77 -1.26 0.37; O -0.50 -1.14 -2.50; O 2.35 -0.90 -1.63; O -1.89 -2.34 0.19; O -0.49 2.82 -0.98; O 2.62 0.25 1.54; O 0.76 -2.32 1.84; Ga 1.99 2.00 1.28; O 2.22 2.15 -0.50; O -1.13 -0.30 3.02; O -2.20 1.70 1.68; O 1.04 1.34 -2.80; Ga -1.69 -2.30 -1.63; O -3.38 0.28 -0.11; O -1.80 1.35 -2.62; O 0.51 2.85 1.95"}, "cell's_gap_eV": {"r²SCAN": 1.74, "HSE06": 2.8, "DD-PBE0": 3.84, "HISS": 3.78, "HSE06, relaxed": 2.84}, "calculated_static_permittivity_in_the_correction": 12.8, "charges": [{"charge": "+2", "starting_structures": "30, of which 3 went to another place or bonding", "has_settled_at_another_O_site": {"its_metals_(and_how_many_O_each_has)": "Ga at 1.88 Å (4 O), Ga at 1.92 Å (4 O), Ga at 2.12 Å (5 O), In at 2.53 Å (6 O)", "Bader_charge_e": -1.33, "electron's_potential_energy_over_the_mean_at_O_eV": -0.65}, "from_the_chosen_site_Å": 2.8, "film's_change": {"furthest_move": "O by 1.58 Å", "move_over_0.5_Å": "1 O, 1 Ga and 3 In", "bonds_broken": "2 In–O and 2 Ga–O", "bonds_made": "3 In–O and 2 Ga–O"}, "atoms_within_3.5_Å_xyz": "O 0.26 0.42 1.51; Ga -1.02 -0.89 1.17; Ga 0.16 2.10 0.85; O -2.48 -0.15 0.23; O -1.17 -2.51 0.17; O 1.47 -2.20 0.91; In -2.15 1.17 -1.45; O 1.49 2.44 -0.39; O -1.31 2.65 -0.26; O -0.24 1.21 -2.79; Ga 2.75 -1.54 -0.24; O 3.15 -0.02 0.73; O 2.46 -1.17 -2.01; Ga 0.45 -3.45 0.05; O -1.46 -1.24 2.92", "formation_energy_eV": {"r²SCAN": 3.8, "HSE06": 4.02, "DD-PBE0": 4.95, "HISS": 5.11, "HSE06, relaxed": 4.09}, "of_which_the_images'_correction_in_r²SCAN_eV": 0.3, "a_lower_form_one_hop_away": {"hop": "the vacancy moves", "barrier_in_r²SCAN_eV": 0.87, "formation_energy_eV": {"r²SCAN": 3.76, "HSE06": 3.79, "DD-PBE0": 4.67, "HISS": 4.65, "HSE06, relaxed": 3.88}}, "formation_energy_at_the_chosen_site,_before_it_settles_eV": {"r²SCAN": 3.9, "HSE06": 4.04, "DD-PBE0": 4.94, "HISS": 5.02, "HSE06, relaxed": 4.12}}, {"charge": "+1", "starting_structures": "5, of which 1 gave electrons to the conduction band", "trapped_electrons": {"of_the_highest_filled_level": "Ga with 4 O has 43% (and gains 0.54 e)"}, "film's_change": {"furthest_move": "In by 1.18 Å", "move_over_0.5_Å": "4 In and 2 O", "bonds_broken": "2 In–O and 1 Ga–O", "bonds_made": "3 In–O and 1 Ga–O"}, "trapped_electrons'_Kohn–Sham_level_eV": {"r²SCAN": -0.51, "HSE06": -0.98, "DD-PBE0": -1.9, "HISS": -1.56, "HSE06, relaxed": -1.08}, "formation_energy_eV": {"r²SCAN": 4.08, "HSE06": 4.11, "DD-PBE0": 4.59, "HISS": 4.79, "HSE06, relaxed": 4.16}, "of_which_the_images'_correction_in_r²SCAN_eV": 0.09}, {"charge": "0", "starting_structures": "34, of which 1 gave electrons to the conduction band", "trapped_electrons": {"of_the_highest_filled_level": "Ga with 3 O has 21% (and gains 0.69 e), In with 4 O has 17% (and gains 0.53 e)", "closest_of_those_metals": "Ga–In at 2.64 Å, against 3.29 in the perfect film"}, "film's_change": {"furthest_move": "In by 1.06 Å", "move_over_0.5_Å": "3 In", "bonds_broken": "1 In–O and 1 Ga–O", "bonds_made": "1 In–O and 1 Ga–O"}, "atoms_within_3.5_Å_xyz": "In -1.46 -0.07 0.70; Ga -0.38 0.75 -1.57; In 2.13 -1.62 0.30; O -1.78 -2.22 0.15; O 2.23 -0.86 -1.61; O -0.57 -1.06 -2.62; O 2.62 0.15 1.41; O -1.09 -0.21 2.77; Ga 1.95 1.93 1.29; O 0.86 -2.32 1.75; O 2.13 2.14 -0.48; O 0.95 1.38 -2.71; O -0.57 3.02 -0.96; Ga -1.66 -2.28 -1.66; O -2.23 1.80 1.65; O -3.39 0.37 -0.07; O 0.47 2.79 1.95", "trapped_electrons'_Kohn–Sham_level_eV": {"r²SCAN": -1.45, "HSE06": -2.16, "DD-PBE0": -3.11, "HISS": -2.84, "HSE06, relaxed": -2.18}, "formation_energy_eV": {"r²SCAN": 3.7, "HSE06": 3.4, "DD-PBE0": 3.44, "HISS": 3.7, "HSE06, relaxed": 3.4}}], "level_(+2/0)_from_the_conduction_edge_eV": {"r²SCAN": -0.05, "HSE06": -0.31, "DD-PBE0": -0.76, "HISS": -0.71, "HSE06, relaxed": -0.34}, "that_level_with_the_lower_forms_one_hop_away_eV": {"r²SCAN": -0.03, "HSE06": -0.2, "DD-PBE0": -0.62, "HISS": -0.48, "HSE06, relaxed": -0.24}, "stable_charge_at_the_conduction_edge,_before_any_hop": {"r²SCAN": "0", "HSE06": "0", "DD-PBE0": "0", "HISS": "0", "HSE06, relaxed": "0"}, "those_methods_agree_on_it": true, "levels_with_every_charge_at_the_chosen_site_eV": {"(+2/0)": {"r²SCAN": -0.1, "HSE06": -0.32, "DD-PBE0": -0.75, "HISS": -0.66, "HSE06, relaxed": -0.36}, "(+2/+1)": {"r²SCAN": 0.18, "HSE06": 0.07, "DD-PBE0": -0.35, "HISS": -0.23, "HSE06, relaxed": 0.03}, "(+1/0)": {"r²SCAN": -0.38, "HSE06": -0.71, "DD-PBE0": -1.15, "HISS": -1.09, "HSE06, relaxed": -0.75}}, "correlation_energy_U_there,_the_second_electron's_level_less_the_first's_eV": {"r²SCAN": -0.55, "HSE06": -0.79, "DD-PBE0": -0.8, "HISS": -0.86, "HSE06, relaxed": -0.79}, "notes": ["At charge +1, in r²SCAN, the highest filled level lies over the conduction edge or within 0.6 eV of it, so in a larger cell the band may take its electrons."], "note_on_the_runs": "A run of rough relaxations has up to four, with the time of all and the steps of the longest.", "run_times": ["rough r²SCAN relaxations of a search, in our DFT code, 26 runs (179 to 180 atoms): 67 to 552 s each on 8 vCPUs (AMD EPYC, Intel Xeon).", "relaxations with a learned potential, and not DFT, 2 runs (179 atoms): 7 to 11 s each on one shared H100.", "rough r²SCAN relaxations of a search, in our DFT code, 12 runs (179 to 180 atoms): 164 to 3,644 s each on 4 vCPUs (AMD EPYC, Intel Xeon).", "r²SCAN relaxation and single point, in our DFT code, 5 runs (179 to 180 atoms): 189 to 318 s each on 8 vCPUs (AMD EPYC, Intel Xeon).", "single points in HSE06, DD-PBE0, HISS, with the search for lower states, in our DFT code, 4 runs (179 atoms): 42 to 82 s each on one H100.", "HSE06 relaxation and single point, in our DFT code, 4 runs (179 atoms): 21 to 40 s each on one H100.", "the molecule O₂ in each method, in our DFT code (2 atoms): 44 s on one H200.", "r²SCAN force constants by finite differences, in our DFT code (180 atoms): 354 s on 8 vCPUs (Intel Xeon).", "single points in HSE06, DD-PBE0, HISS, with the search for lower states, in our DFT code (180 atoms): 38 s on one H200.", "HSE06 relaxation and single point, in our DFT code (180 atoms): 19 s on one H200.", "single points in r²SCAN, HSE06, DD-PBE0, HISS, with the search for lower states, in our DFT code (180 atoms): 131 s on one H200.", "single points in HSE06, with the search for lower states, in our DFT code (180 atoms): 2,797 s on 32 vCPUs (Intel Xeon)."]}